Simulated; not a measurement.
{"formula": "Ag4Zn5Sn", "space_group": "Immm", "property": "optical response and colour of a metal", "method": {"name": "r²SCAN", "program": "dft", "known_error": "In our tests on 21 metals, its reflectance near 633 nm missed the measured one by 4 percentage points in the median, but by 19 to 28 in copper, TiN and AuAl₂, and in an earlier test by 38 in VN."}, "notes": ["The spectrum is that of independent particles, without local fields or spin–orbit coupling. The free electrons' damping isn't calculated, but taken as 0.1 eV. The transitions between bands are smeared by 0.1 eV, and their lifetimes, which would smooth peaks and dips, are left out.", "A reflectance is a flat surface's at normal incidence, and the colour is that of its mirror reflection in daylight. They and ε are means over polarisations. The film is free-standing and has that mean ε, and the sunlight is AM1.5G. The sphere is far smaller than the wavelength, and a value for a range is a mean over photon energy. The dip is the lowest clear local minimum from 390 to 750 nm, and its place is only rough.", "r²SCAN puts the filled d bands of Ag too high, so any transitions from them begin too low, in a true metal by some tenths of an eV.", "The lowest plasmon is taken as the first energy at which ε₁ rises through zero with an ε₂ under 2, or under 5 if that zero is sharp. The strongest peak of energy loss can lie far higher. Over 8 eV ε₁ often grazes zero, so the plasmon can be many eV wide, and another zero could have counted. Its energy hasn't been tested against measurement.", "The remaining notes are on the crystal's structure and ground state.", "r²SCAN puts grey tin, the reference for Sn, about 0.1 eV per atom too far below white tin, the metal (against the real difference in Mehl et al., arXiv:2010.07168). So a metal's formation energy can be about 0.1 eV too high for each Sn atom, as our fit to measured intermetallics also finds, with a wide scatter. That changes its energy above the hull only where elemental Sn is a competing phase."], "values": {"unscreened_plasma_energy_of_free_electrons_eV": 7.16, "least_unscreened_plasma_energy_over_polarisations_eV": 7.1, "polarisation_of_plasmon_and_onset": "none, as they are those of the mean ε", "lowest_plasmon_eV": 10.75, "interband_onset_eV": null, "reflectance_percent": {"450 nm": 57, "550 nm": 69, "633 nm": 77, "650 nm": 78}, "permittivity_at_633_nm": {"ε1": -17, "ε2": 12}, "dip_in_reflectance": {"wavelength_nm": 470, "reflectance_percent": 56}, "interband_ε2": {"0.5 eV": 66, "0.75 eV": 56, "1 eV": 46, "1.25 eV": 29, "1.5 eV": 19, "2 eV": 11, "3 eV": 12, "5 eV": 3.5}, "plasmonic_quality_−ε1/ε2_at_633_nm": 1.4, "colour_CIELAB": {"L*": 87, "a*": 3, "b*": 10, "C*": 10}, "sunlight_absorbed_by_an_opaque_piece_percent": 23, "daylight_through_a_10_nm_film_percent": 31, "width_of_hyperbolic_range_eV": 0.0, "absorption_of_a_small_sphere_in_water_um2_per_um3": {"400 to 700 nm": 17, "700 to 1350 nm": 2.3}, "mean_interband_ε2_from_800_to_2500_nm": 42}, "structure": {"cell": {"a": 4.273, "b": 8.488, "c": 9.48}, "sites": [["Ag", "4g", 0, 0.2625, 0], ["Ag", "4i", 0, 0, 0.1895], ["Zn", "2b", 0, 0.5, 0.5], ["Zn", "8l", 0, 0.2885, 0.3131], ["Sn", "2c", 0.5, 0.5, 0]], "relaxed_in": "r²SCAN", "starting_structure": "a calculated one from the Alexandria database"}, "ground_state": {"method": "r²SCAN", "program": "dft", "energy_above_hull_meV_per_atom": 79, "magnetic_order": "none"}, "notes_on_the_results": {"notes": ["The free electrons' plasma energy is 7.16 eV (7.1 along a, 7.2 along b and 7.1 along c). With the transitions between bands, the lowest plasmon lies at 10.75 eV, where the mean ε₁ rises through zero and ε₂, with the free electrons' part, is 1.4.", "Up to 8 eV, the mean ε₂ of the transitions between bands has a local peak of 14 at 2.8 eV. It is already over 1 at 0.3 eV, the lowest energy that is looked at, so no onset is given. A clear window, in which it stays under 1 just above the plasmon, is looked for only where the plasmon lies under 5 eV.", "At 633 nm, depending on the polarisation, it reflects 76% along a, 80% along b and 76% along c, a contrast of 4 points.", "Between 0.5 and 5 eV, a small sphere of it in water absorbs with its most prominent peak at 2.56 eV, where its cross-section for each volume is 24 μm² per μm³ and ε is −4.1 + 9.8i for the polarisation that absorbs most. By 5 eV that cross-section has risen further, to 154. The sphere's plasmon needs ε₁ near −3.5 and a small ε₂."]}, "run_times": {"this_property": ["r²SCAN single point with independent-particle optics (10 atoms, 375 k-points, 129 bands, k·p interpolation between the k-points): 1.9 min on 4 vCPUs (AMD EPYC)."]}}